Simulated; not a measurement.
{"formula": "NpIr2Si2", "space_group": "P4/nmm", "property": "electric field gradients and quadrupole couplings", "method": {"name": "r²SCAN", "program": "dft", "known_error": "These runs use the DFT code's usual PAW data, as the ground state did."}, "notes": ["The gradients are for atoms at rest. Vzz is the tensor's principal value of largest size. A coupling is the size of eQVzz/h, for the isotope's tabulated quadrupole moment Q (Stone, IAEA, INDC(NDS)-0833, 2021). A site's number counts its element's sites in the structure's order.", "Spin–orbit coupling is left out, which can move the gradients at and beside Np and Ir. In our tests it moved some heavy elements' by next to nothing, and Bi's in Bi₂Se₃ by over half.", "The gradients are those of the magnetic state, whose order, uneven filling of the orbitals or slight distortion can give a site a gradient or an asymmetry that the structure's symmetry forbids. Where it makes a site's atoms differ, the largest is given. An NQR line leaves out the hyperfine field of that order, which would split it.", "The remaining notes are on the crystal's structure and ground state.", "A partly filled 5f shell has several states in r²SCAN, and a calculation can end in one that is up to 0.1 eV per atom above the lowest, with another gap and another ranking of the magnetic orders. In our tests, r²SCAN's volumes for metals with moments on uranium, plutonium or americium ran from 6% too small to 15% too large.", "The ground state's moments on neptunium are the spins alone, without the orbital moments that spin–orbit coupling brings. The real moments on neptunium, and their order, may be quite different, and in many such metals they vanish.", "DFT can miss strong correlation in the 5f bands of neptunium, so the real states at the Fermi level may be quite different.", "r²SCAN can give a metal moments that are too large, or that the real one lacks, and can choose the wrong order."], "caution": "Some of these results are doubtful; see the notes after them.", "structure": {"origin_choice": 2, "cell": {"a": 4.143, "c": 9.844}, "sites": [["Np", "2c", 0.25, 0.25, 0.2563], ["Ir", "2a", 0.75, 0.25, 0], ["Ir", "2c", 0.25, 0.25, 0.6277], ["Si", "2b", 0.75, 0.25, 0.5], ["Si", "2c", 0.25, 0.25, 0.8699]], "relaxed_in": "r²SCAN", "starting_structure": "a calculated one from the Materials Project"}, "values": {"sites": {"Np": {"Vzz_1e21_V_per_m2": null}, "Ir1": {"Vzz_1e21_V_per_m2": 3.86, "asymmetry": 0.05, "Vzz_axis": "along c", "isotope": "191Ir", "quadrupole_coupling_size_MHz": 76.2, "highest_NQR_line_MHz": 38.1}, "Ir2": {"Vzz_1e21_V_per_m2": -4.79, "asymmetry": 0.33, "Vzz_axis": "towards a neighbouring Si", "isotope": "191Ir", "quadrupole_coupling_size_MHz": 94.5, "highest_NQR_line_MHz": 48.1}, "Si1": {"Vzz_1e21_V_per_m2": -2.21, "asymmetry": 0.05}, "Si2": {"Vzz_1e21_V_per_m2": -1.89, "asymmetry": 0.16}}}, "ground_state": {"method": "r²SCAN", "program": "dft", "energy_above_hull_meV_per_atom": null, "magnetic_order": "antiferromagnetic"}, "notes_on_the_results": {"notes": ["In 10²¹ V/m², Vzz comes out as +14.9 (asymmetry 0.16) at Np. That isn't given as a value, since the f shell may be partly filled, and this calculation can't be relied on for which of its orbitals are filled.", "By Löwdin's projections in the DFT code, Ir1's d orbitals hold 8.04 electrons, and dxy + dx²−y² − (dxz + dyz)/2 − dz² is −0.18, with z along the axis of Vzz; Ir2's d orbitals hold 8.07 electrons, and dxy + dx²−y² − (dxz + dyz)/2 − dz² is 0.00, with z along the axis of Vzz. These counts move charge from anions to cations, so they compare only between sites with like neighbours, and to about 0.03 electron. A positive imbalance makes Vzz more positive, but uneven p orbitals, which aren't counted, often outweigh it.", "The gradient at Ir1 and Ir2 is less sure than the known error says.", "At Si1 and Si2, a coarser mesh of k-points may change the gradient by up to a quarter, or by 0.04 × 10²¹ V/m² where it is small.", "The remaining notes are on the crystal's structure and ground state.", "In its magnetic order, a distortion strains the crystal by up to 1.1% and shifts atoms by up to 0.02 Å, which is averaged out in the structure that is given.", "We don't give the energy above the hull, which is in doubt."]}, "run_times": {"this_property": ["r²SCAN single point with electric field gradients (20 atoms, 540 k-points, spin-polarised): 4.5 min on 16 vCPUs (Intel Xeon).", "r²SCAN single point with electric field gradients on a coarser k-mesh as a check (20 atoms, 252 k-points, spin-polarised): 1.7 min on 16 vCPUs (Intel Xeon).", "r²SCAN single point (20 atoms, 252 k-points, spin-polarised): 5.7 min on 16 vCPUs (AMD EPYC).", "Together these used 3.2 vCPU-hours."]}}